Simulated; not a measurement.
{"formula": "Au7P10I", "space_group": "P-31m", "property": "large polarons", "method": {"name": "r²SCAN, by Fröhlich's model and Feynman's solution of it, from the band masses, the Born charges and the vibrations at Γ", "program": "dft", "known_error": "In our tests on six simple semiconductors and halides, the electrons' coupling lay within 20% of the value that follows from measurements in five (listed by Devreese, arXiv:cond-mat/0004497) and was half of it in CuCl (whose measured phonon we took from memory), and holes, edges of d or f bands and compounds of Pb, Bi or Po weren't tested."}, "notes": ["Spin–orbit coupling is left out. Where the edge is made of the p, d or f levels of Au or I, it can change a mass severalfold, and the other values change with the mass.", "Masses are in electron masses, at the polar phonons' energy from each band edge, and α is the Fröhlich coupling. The model leaves out short-range forces, which can trap a carrier whatever its α.", "Here k is in the reciprocal vectors of the cell that is given.", "The remaining notes are on the crystal's structure and ground state.", "With spin–orbit coupling a gap in r²SCAN is usually too narrow, so it needn't be nearer the real one than the gap without."], "caution": "Some of these results are doubtful; see the notes after them.", "structure": {"cell": {"a": 6.236, "c": 11.148}, "sites": [["Au", "2c", "1/3", "2/3", 0], ["Au", "2e", 0, 0, 0.2782], ["Au", "3g", 0.5, 0, 0.5], ["P", "4h", "1/3", "2/3", 0.2079], ["P", "6k", 0.375, 0, 0.301], ["I", "1a", 0, 0, 0]], "relaxed_in": "r²SCAN", "starting_structure": "a measured one from the Crystallography Open Database"}, "values": {"electron_frohlich_coupling": null, "electron_polaron_binding_meV": null, "electron_polaron_mass_m_e": null, "hole_frohlich_coupling": null, "hole_polaron_binding_meV": null, "hole_polaron_mass_m_e": null, "mean_longitudinal_polar_phonon_meV": null}, "ground_state": {"method": "r²SCAN", "program": "dft", "energy_above_hull_meV_per_atom": 0, "magnetic_order": "none"}, "notes_on_the_results": {"notes": ["A polar vibration is so soft that the coupling depends on small errors in the forces. The lowest polar one lies at 38 cm⁻¹, and its kinetic energy is 56% I and 43% Au.", "ε∞ is 13.97 and ε₀ is 17.3, and 1/ε∞ − 1/ε₀, as a mean over directions, is 0.0134. The longitudinal polar modes that screen most lie between 5 and 12 meV. Of all this, only ε∞ counts as a value.", "Electrons, at Γ: the conductivity mass is 0.52, and α uses ⟨√m⟩² = 0.59. Summed over the polar modes, α is 0.50, and with a mean phonon of 6 meV the length √(ħ/2mω) is 31.7 Å. The polaron is bound by 3.2 meV, and its mass is 0.58. By direction and band, the masses run from about 0.27 to 0.98 or more, so one mass stands for them only roughly. None of these numbers for the electrons counts as a value, since they rest on that soft vibration.", "Holes, at a point near k = (0.48, 0.04, 0.16): the conductivity mass is 0.60, and α uses ⟨√m⟩² = 0.91. Summed over the polar modes, α is 0.56, and with a mean phonon of 7 meV the length √(ħ/2mω) is 24.7 Å. The polaron is bound by 3.9 meV, and its mass is 0.69. With the band's anisotropy, the coupling is taken to add to the polaron's mass as α = 0.85 would in a round band. By direction and band, the masses run from about 0.25 to 5.2 or more, so one mass stands for them only roughly. Another valley, 0.10 eV further from the gap, is left out. None of these numbers for the holes counts as a value, since they rest on that soft vibration.", "With so narrow a calculated gap, ε∞ and a light band's mass can be far off, and the polarons' values with them.", "The remaining notes are on the crystal's structure and ground state.", "In our tests on compounds of Rh, Ir, Pd, Pt or Au with oxygen or a halogen, so narrow a gap in r²SCAN was typically 45 to 65% narrower than HSE06's, which may itself be too wide."]}, "run_times": {"this_property": ["r²SCAN DFPT Γ-point phonons, permittivity and Born charges with their ground state (18 atoms, 75 k-points, 144-point k-mesh for the field's response in a reduced basis): 19 min on 16 vCPUs (Intel Xeon).", "r²SCAN DFPT permittivity and Born charges with their ground state (18 atoms, 320 k-points, 1,568-point k-mesh for the field's response in a reduced basis): 17 min on 32 vCPUs (AMD EPYC).", "r²SCAN single point with band energies, 2 runs (18 atoms, 75 k-points): 18 s (bands at 56 k-points) and 36 s (bands at 197 k-points) on 16 vCPUs (AMD EPYC).", "r²SCAN single point with band energies, 4 runs (18 atoms, 75 k-points): from 13 s (bands at 1 k-point) to 27 s (bands at 9 k-points) on 4 vCPUs, summing to 84 s.", "Together these used 14 vCPU-hours."]}}